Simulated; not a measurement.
{"formula": "K4Na2SbAs", "space_group": "P-6m2", "property": "electric field gradients and quadrupole couplings", "method": {"name": "r²SCAN+rVV10", "program": "dft", "known_error": "In our tests on 74 crystals, 83 quadrupole couplings of various elements lay typically 10% from the measured ones, and within 25% four times in five, though small ones can be far off."}, "notes": ["The gradients are for atoms at rest. Vzz is the tensor's principal value of largest size. A coupling is the size of eQVzz/h, for the isotope's tabulated quadrupole moment Q (Stone, IAEA, INDC(NDS)-0833, 2021). A site's number counts its element's sites in the structure's order.", "Spin–orbit coupling is left out, which can move the gradients at and beside Sb. In our tests it moved some heavy elements' by next to nothing, and Bi's in Bi₂Se₃ by over half.", "The remaining notes are on the crystal's structure and ground state.", "Without spin–orbit coupling, a narrow gap in r²SCAN+rVV10 of a compound of Sb, Te, Hg or Tl can be too wide as well as too narrow.", "With spin–orbit coupling a gap in r²SCAN+rVV10 is usually too narrow, so it needn't be nearer the real one than the gap without."], "structure": {"cell": {"a": 5.449, "c": 10.658}, "sites": [["K", "2g", 0, 0, 0.3415], ["K", "2h", "1/3", "2/3", 0.1716], ["Na", "1e", "2/3", "1/3", 0], ["Na", "1f", "2/3", "1/3", 0.5], ["Sb", "1a", 0, 0, 0], ["As", "1d", "1/3", "2/3", 0.5]], "relaxed_in": "r²SCAN+rVV10", "starting_structure": "a calculated one from the Open Quantum Materials Database"}, "values": {"sites": {"K1": {"Vzz_1e21_V_per_m2": -0.48, "asymmetry": 0.0, "isotope": "39K", "quadrupole_coupling_size_MHz": 0.699, "highest_NQR_line_MHz": 0.349}, "K2": {"Vzz_1e21_V_per_m2": -1.17, "asymmetry": 0.0, "isotope": "39K", "quadrupole_coupling_size_MHz": 1.7, "highest_NQR_line_MHz": 0.851}, "Na1": {"Vzz_1e21_V_per_m2": 1.97, "asymmetry": 0.0, "isotope": "23Na", "quadrupole_coupling_size_MHz": 4.96, "highest_NQR_line_MHz": 2.48}, "Na2": {"Vzz_1e21_V_per_m2": 1.76, "asymmetry": 0.0, "isotope": "23Na", "quadrupole_coupling_size_MHz": 4.43, "highest_NQR_line_MHz": 2.21}, "Sb": {"Vzz_1e21_V_per_m2": 3.3, "asymmetry": 0.0, "isotope": "121Sb", "quadrupole_coupling_size_MHz": 43.4, "highest_NQR_line_MHz": 13.0}, "As": {"Vzz_1e21_V_per_m2": -1.68, "asymmetry": 0.0, "Vzz_axis": "along c (towards a neighbouring K)", "isotope": "75As", "quadrupole_coupling_size_MHz": 12.6, "highest_NQR_line_MHz": 6.32}}}, "ground_state": {"method": "r²SCAN+rVV10", "program": "dft", "energy_above_hull_meV_per_atom": 7, "magnetic_order": "none"}, "notes_on_the_results": {"notes": ["By Löwdin's projections, As's p orbital along the axis of Vzz holds 1.61 electrons, and the two across it 1.58 each on average. These counts move charge from anions to cations, so they compare only between sites with like neighbours, and to about 0.03 electron. In our tests an imbalance of under 0.2 electron followed the gradient poorly."]}, "run_times": {"this_property": ["r²SCAN+rVV10 single point with electric field gradients (8 atoms, 196 k-points): 14 s on 4 vCPUs (AMD EPYC).", "r²SCAN+rVV10 single point (8 atoms, 196 k-points): 18 s on 4 vCPUs (AMD EPYC).", "Together these used 2.1 vCPU-minutes."]}}